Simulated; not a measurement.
{"formula": "SrAu2Sn2", "space_group": "P4/nmm", "property": "pair of antisites", "of": {"defect": "Au and Sn on each other's sites", "charge": 0}, "method": {"name": "r²SCAN supercell, relaxed in a fixed cell", "program": "dft", "known_error": "It wasn't checked against measurement; in our tests larger cells changed it by up to 0.52 eV, and may change it by more where the two atoms aren't neighbours or leave their sites."}, "notes": ["Two nearby atoms of unlike elements, from among Au, Sn and Sr, were exchanged in a supercell of 50 atoms that repeats every 10.6 Å, and all atoms were relaxed in the fixed cell.", "An element's sites are numbered in the order in which the structure lists them.", "The values leave out spin–orbit coupling."], "values": {"energy_to_exchange_two_nearby_atoms_eV": 0.78}, "structure": {"origin_choice": 2, "cell": {"a": 4.723, "c": 11.295}, "sites": [["Sr", "2c", 0.25, 0.25, 0.2379], ["Au", "2a", 0.75, 0.25, 0], ["Au", "2c", 0.25, 0.25, 0.6355], ["Sn", "2b", 0.75, 0.25, 0.5], ["Sn", "2c", 0.25, 0.25, 0.8729]], "relaxed_in": "r²SCAN", "starting_structure": "a calculated one from the Materials Project"}, "ground_state": {"method": "r²SCAN", "program": "dft", "energy_above_hull_meV_per_atom": 0, "magnetic_order": "none"}, "notes_on_the_results": {"notes": ["The cheapest pair that stays exchanged is Au1–Sn1 (5.65 Å), whose exchange takes 0.78 eV.", "The mean distance to the atoms that were nearest to each site goes from 2.76 to 2.93 Å with Sn on Au1's site (4 Sn) and from 2.81 to 2.88 Å with Au on Sn1's site (4 Au).", "The swap is set against the supercell relaxed without it, which lies 0.02 eV under the undistorted crystal. A learned potential (PET-OMat) gave DFT its first guesses, and found no other low minimum by pushing the atoms around this pair, leaving aside any in which it goes back. Also relaxed: Au2–Sn1 (2.81 Å), 0.05 eV higher; Au1–Sn2 (2.76 Å), 0.12 eV higher; Au2–Sn2 (2.68 Å), 0.28 eV higher; Au1–Sr (3.58 Å), 1.69 eV higher; Au1–Sr (5.92 Å) from a pushed guess, 1.77 eV higher; Au1–Sr (5.92 Å) from its first guess, 1.93 eV higher. Part of that comparison is only on the relaxation's coarser k-points. Au2–Sr (3.63 Å) doesn't count, since on relaxing one of the two atoms goes back to its own site. Further pairs were relaxed only with that potential, which puts Sn1–Sr (3.79 Å), Sn2–Sr (3.57 Å) and Au2–Sr (4.49 Å) higher, though it can misrank them."]}, "run_times": {"this_property": ["The learned potential PET-OMat, relaxations of a supercell with an antisite pair, 2 runs (50 atoms): 1.8 min (8 defect positions) and 1.9 min (2 defect positions) on 16 vCPUs (AMD EPYC).", "r²SCAN relaxation in a fixed cell, 11 runs (50 atoms, 18 k-points): from 74 s (5 steps) to 5.9 min (26 steps) on 16 vCPUs (AMD EPYC), summing to 26 min.", "r²SCAN single point, 8 runs: from 47 s (10 atoms, 600 k-points) to 5.3 min (50 atoms, 120 k-points) on 16 vCPUs (AMD EPYC), summing to 32 min.", "r²SCAN single point (10 atoms, 90 k-points): 22 s on 4 vCPUs (AMD EPYC).", "Together these used 16 vCPU-hours.", "Its runs, timed or not, include those on the perfect crystal."]}}